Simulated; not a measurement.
{"formula": "MgCo2F6", "space_group": "R3", "property": "magnetic ordering temperature, exchange couplings and magnons", "method": {"name": "r²SCAN+U (U = 2.3 eV on Co) fit to collinear orders' energies, with a classical Monte Carlo", "program": "The DFT code and UppASD 6.0.2", "known_error": "On oxides and fluorides with a U it was mostly too low, and came within a quarter of the measured ordering temperature for 7 of 9 in our first test but only 1 of 11 in a second, where it gave 0.1 to 2 times the measured one, and it was far too high for a ferromagnetic iodide."}, "notes": ["The couplings are from the energies of collinear orders, with the relaxed crystal held. 17 runs were made, in cells of up to 18 atoms. The k-meshes have 48 to 98 points.", "The magnons are from linear spin-wave theory without anisotropy.", "The Curie–Weiss temperature is much rougher than an ordering temperature, and can have the wrong sign where couplings compete.", "A coupling's neighbours are the number of such pairs that an atom of its first site has, on average.", "With the same couplings, quantum spins S would have mean-field and Curie–Weiss temperatures (S + 1)/S times as large as these classical ones.", "With a U the couplings and magnons may still be too strong. Classical spins order too low, which can hide that in the temperature.", "An element's sites are numbered as they come in the structure.", "The remaining notes are on the crystal's structure and ground state.", "In our tests on five chlorides and bromides, the gap in r²SCAN with a U was up to 1.5 eV too narrow. We have tested no fluoride, whose gap may be several eV too narrow.", "r²SCAN+U can choose the wrong magnetic order, or give one to a crystal that really has none."], "structure": {"cell": {"a": 5.224, "c": 13.947}, "sites": [["Mg", "3a", 0, 0, 0], ["Co", "3a", 0, 0, 0.3029], ["Co", "3a", 0, 0, 0.5052], ["F", "9b", 0.0275, 0.3444, 0.5808], ["F", "9b", 0.0648, 0.7131, 0.0706]], "relaxed_in": "r²SCAN+U (U = 2.3 eV on Co)", "starting_structure": "a calculated one from the Alexandria database"}, "values": {"neel_temperature_K": 8.3, "mean_field_temperature_K": 12, "curie_weiss_temperature_K": -8.5, "model_keeps_the_order": true, "magnon_bandwidth_meV": 2.5, "fastest_magnon_speed_km_per_s": 0.62, "mean_spins_with_what_they_induce_μB": {"Co1": 3.0, "Co2": 3.0}, "chief_couplings": [{"pair": "Co1–Co2", "distance_Å": 2.82, "neighbours": 1, "spins": "parallel", "J_meV": 0.47}, {"pair": "Co1–Co2", "distance_Å": 3.53, "neighbours": 3, "spins": "opposed", "J_meV": -0.82}, {"pair": "Co1–Co2", "distance_Å": 5.94, "neighbours": 3, "spins": "parallel", "J_meV": 0.0}, {"pair": "Co1–Co2", "distance_Å": 6.3, "neighbours": 3, "spins": "opposed", "J_meV": -0.02}, {"pair": "Co1–Co1", "distance_Å": 5.22, "neighbours": 6, "spins": "parallel", "J_meV": 0.02}, {"pair": "Co1–Co1", "distance_Å": 5.54, "neighbours": 6, "spins": "opposed", "J_meV": -0.01}, {"pair": "Co2–Co2", "distance_Å": 5.22, "neighbours": 6, "spins": "parallel", "J_meV": 0.0}, {"pair": "Co2–Co2", "distance_Å": 5.54, "neighbours": 6, "spins": "opposed", "J_meV": -0.05}]}, "ground_state": {"method": "r²SCAN+U", "program": "dft", "energy_above_hull_meV_per_atom": 90, "magnetic_order": "antiferromagnetic"}, "notes_on_the_results": {"notes": ["They are fitted to E = −Σ J e·e over pairs of unit vectors, so a positive J favours parallel spins. There are 8 couplings, out to 6.3 Å, which take in those of longer bonds. The fit has no separate term for one bond within that reach, at 5.94 Å, so its coupling is either missing or taken in by others. The fit misses the energies by 0.00 meV per spin, where those energies span 3.0 meV per spin.", "All of one atom's couplings add up to: Co1 +3.17, Co2 +3.28 meV. In such a sum each counts as positive where it favours this order. In the model, parallel spins lie 2.7 meV per spin above this order, with the structure held.", "In the model this order is stable against every small turn, so no spiral, canting or other order lies lower."]}, "run_times": {"this_property": ["r²SCAN+U single point, 7 runs (spin-polarised): from 12 s (9 atoms, 98 k-points) to 22 s (18 atoms, 49 k-points) on 4 vCPUs (AMD EPYC), summing to 2.0 min.", "r²SCAN+U single point, 10 runs (18 atoms, 48 k-points, spin-polarised): 12 to 22 s each on 16 vCPUs (AMD EPYC), summing to 2.5 min.", "UppASD, classical Heisenberg Monte Carlo temperature scan with the model's ground state and spin waves (4 spins and 44 couplings per cell, supercells of some thousands of spins): 25 s on 16 vCPUs (AMD EPYC).", "Together these used 55 vCPU-minutes."]}}